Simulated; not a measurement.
{"series": "Ions by the loss of X from SiCl2IX, in the gas", "what_changes": "the ligand X", "about": "These values are gathered from the members' own records, and the series may have further members that aren't given here. A pair of members is compared in the methods that have both. The methods disagree on it if two put it in opposite orders, each by more than any stated margin, and it's otherwise too close to tell if one is within that margin. Signs are counted likewise. A percentage is null where the mean size is within the margin. Agreement between methods doesn't show that they're right.", "quantities": [{"quantity": "the threshold at 0 K of dissociative attachment, with the electron on what is lost, in eV", "methods_and_checks": ["A threshold is the least energy that an electron has to bring for the parts at rest, with no barrier or resonance calculated, and a negative one means that the step gives out energy. Single points in PySCF, in a triple-zeta basis with diffuse functions (quadruple zeta for CCSD(T)), on ωB97X-D3(BJ) structures, with a shared spin–orbit shift and, unless the value is vertical, zero-point energy. A member may never have been made. Each ion has the lowest form that any start reached. Other isomers weren't searched for, and may lie lower. Thresholds of attachment aren't checked against measurements."], "members": [{"member": "e⁻ + SiHCl2I → SiCl2I + H⁻ (X = H)", "ωB97M-V": 3.02, "PBE0-D3(BJ)": 2.96, "r²SCAN-D4": 2.86, "B2GP-PLYP-D3(BJ)": 3.15, "CCSD(T)": 3.07}, {"member": "e⁻ + SiFCl2I → SiCl2I + F⁻ (X = F)", "ωB97M-V": 3.14, "PBE0-D3(BJ)": 2.95, "r²SCAN-D4": 2.98, "B2GP-PLYP-D3(BJ)": 3.01, "CCSD(T)": 3.15}, {"member": "e⁻ + SiCl2BrI → SiCl2I + Br⁻ (X = Br)", "ωB97M-V": 0.55, "PBE0-D3(BJ)": 0.45, "r²SCAN-D4": 0.36, "B2GP-PLYP-D3(BJ)": 0.51, "CCSD(T)": 0.52}], "agreement": {"margin": 0.05, "all methods": {"on_each_member's_sign": {"agree": 3, "disagree": 0}, "on_each_pair's_order": {"agree": 2, "disagree": 1}}, "PBE0-D3(BJ) against ωB97M-V": {"on_each_member's_sign": {"agree": 3, "disagree": 0}, "on_each_pair's_order": {"agree": 2, "disagree": 0, "too_close_to_tell": 1}, "mean_difference": -0.117, "mean_absolute_difference_as_percent_of_the_mean_size": 5.2, "mean_absolute_difference_in_changes_between_members_as_percent_of_their_mean_size": 5.0}, "r²SCAN-D4 against ωB97M-V": {"on_each_member's_sign": {"agree": 3, "disagree": 0}, "on_each_pair's_order": {"agree": 3, "disagree": 0}, "mean_difference": -0.17, "mean_absolute_difference_as_percent_of_the_mean_size": 7.6, "mean_absolute_difference_in_changes_between_members_as_percent_of_their_mean_size": 1.2}, "B2GP-PLYP-D3(BJ) against ωB97M-V": {"on_each_member's_sign": {"agree": 3, "disagree": 0}, "on_each_pair's_order": {"agree": 2, "disagree": 1}, "mean_difference": -0.0133, "mean_absolute_difference_as_percent_of_the_mean_size": 4.5, "mean_absolute_difference_in_changes_between_members_as_percent_of_their_mean_size": 10.0}, "CCSD(T) against ωB97M-V": {"on_each_member's_sign": {"agree": 3, "disagree": 0}, "on_each_pair's_order": {"agree": 3, "disagree": 0}, "mean_difference": 0.01, "mean_absolute_difference_as_percent_of_the_mean_size": 1.3, "mean_absolute_difference_in_changes_between_members_as_percent_of_their_mean_size": 3.1}}}, {"quantity": "the threshold at 0 K of dissociative ionisation, in eV", "methods_and_checks": ["A threshold is the least energy that an electron has to bring for the parts at rest, with no barrier or resonance calculated, and a negative one means that the step gives out energy. Single points in PySCF, in a triple-zeta basis with diffuse functions (quadruple zeta for CCSD(T)), on ωB97X-D3(BJ) structures, with a shared spin–orbit shift and, unless the value is vertical, zero-point energy. A member may never have been made. Each ion has the lowest form that any start reached. Other isomers weren't searched for, and may lie lower. The check that follows covers only the members that are marked as within it. On 16 measured thresholds of dissociative ionisation (of halomethanes, three hydrides and three carbonyls), ωB97M-V is off by a mean of 0.25 eV (2.1%), which passes the limit of 3% that was set beforehand, as do its trends."], "members": [{"member": "e⁻ + SiHCl2I → SiCl2I⁺ + H + 2 e⁻ (X = H)", "ωB97M-V": 11.32, "PBE0-D3(BJ)": 11.24, "r²SCAN-D4": 11.25, "B2GP-PLYP-D3(BJ)": 11.22, "CCSD(T)": 11.36}, {"member": "e⁻ + SiFCl2I → SiCl2I⁺ + F + 2 e⁻ (X = F)", "ωB97M-V": 14.01, "PBE0-D3(BJ)": 13.86, "r²SCAN-D4": 13.98, "B2GP-PLYP-D3(BJ)": 13.93, "CCSD(T)": 14.07}, {"member": "e⁻ + SiCl2BrI → SiCl2I⁺ + Br + 2 e⁻ (X = Br)", "ωB97M-V": 11.32, "PBE0-D3(BJ)": 11.4, "r²SCAN-D4": 11.4, "B2GP-PLYP-D3(BJ)": 11.31, "CCSD(T)": 11.35}], "agreement": {"margin": 0.05, "all methods": {"on_each_member's_sign": {"agree": 3, "disagree": 0}, "on_each_pair's_order": {"agree": 2, "disagree": 0, "too_close_to_tell": 1}}, "PBE0-D3(BJ) against ωB97M-V": {"on_each_member's_sign": {"agree": 3, "disagree": 0}, "on_each_pair's_order": {"agree": 2, "disagree": 0, "too_close_to_tell": 1}, "mean_difference": -0.05, "mean_absolute_difference_as_percent_of_the_mean_size": 0.8, "mean_absolute_difference_in_changes_between_members_as_percent_of_their_mean_size": 8.6}, "r²SCAN-D4 against ωB97M-V": {"on_each_member's_sign": {"agree": 3, "disagree": 0}, "on_each_pair's_order": {"agree": 2, "disagree": 0, "too_close_to_tell": 1}, "mean_difference": -0.00667, "mean_absolute_difference_as_percent_of_the_mean_size": 0.5, "mean_absolute_difference_in_changes_between_members_as_percent_of_their_mean_size": 5.6}, "B2GP-PLYP-D3(BJ) against ωB97M-V": {"on_each_member's_sign": {"agree": 3, "disagree": 0}, "on_each_pair's_order": {"agree": 2, "disagree": 0, "too_close_to_tell": 1}, "mean_difference": -0.0633, "mean_absolute_difference_as_percent_of_the_mean_size": 0.5, "mean_absolute_difference_in_changes_between_members_as_percent_of_their_mean_size": 3.3}, "CCSD(T) against ωB97M-V": {"on_each_member's_sign": {"agree": 3, "disagree": 0}, "on_each_pair's_order": {"agree": 2, "disagree": 0, "too_close_to_tell": 1}, "mean_difference": 0.0433, "mean_absolute_difference_as_percent_of_the_mean_size": 0.4, "mean_absolute_difference_in_changes_between_members_as_percent_of_their_mean_size": 1.1}}}, {"quantity": "the threshold at 0 K of dissociative attachment, with the electron on what remains, in eV", "methods_and_checks": ["A threshold is the least energy that an electron has to bring for the parts at rest, with no barrier or resonance calculated, and a negative one means that the step gives out energy. Single points in PySCF, in a triple-zeta basis with diffuse functions (quadruple zeta for CCSD(T)), on ωB97X-D3(BJ) structures, with a shared spin–orbit shift and, unless the value is vertical, zero-point energy. A member may never have been made. Each ion has the lowest form that any start reached. Other isomers weren't searched for, and may lie lower. Thresholds of attachment aren't checked against measurements."], "members": [{"member": "e⁻ + SiHCl2I → SiCl2I⁻ + H (X = H)", "ωB97M-V": 0.62, "PBE0-D3(BJ)": 0.61, "r²SCAN-D4": 0.69, "B2GP-PLYP-D3(BJ)": 0.67, "CCSD(T)": 0.73}, {"member": "e⁻ + SiFCl2I → SiCl2I⁻ + F (X = F)", "ωB97M-V": 3.31, "PBE0-D3(BJ)": 3.23, "r²SCAN-D4": 3.42, "B2GP-PLYP-D3(BJ)": 3.38, "CCSD(T)": 3.44}, {"member": "e⁻ + SiCl2BrI → SiCl2I⁻ + Br (X = Br)", "ωB97M-V": 0.62, "PBE0-D3(BJ)": 0.78, "r²SCAN-D4": 0.84, "B2GP-PLYP-D3(BJ)": 0.76, "CCSD(T)": 0.72}], "agreement": {"margin": 0.05, "all methods": {"on_each_member's_sign": {"agree": 3, "disagree": 0}, "on_each_pair's_order": {"agree": 2, "disagree": 0, "too_close_to_tell": 1}}, "PBE0-D3(BJ) against ωB97M-V": {"on_each_member's_sign": {"agree": 3, "disagree": 0}, "on_each_pair's_order": {"agree": 2, "disagree": 0, "too_close_to_tell": 1}, "mean_difference": 0.0233, "mean_absolute_difference_as_percent_of_the_mean_size": 5.5, "mean_absolute_difference_in_changes_between_members_as_percent_of_their_mean_size": 8.9}, "r²SCAN-D4 against ωB97M-V": {"on_each_member's_sign": {"agree": 3, "disagree": 0}, "on_each_pair's_order": {"agree": 2, "disagree": 0, "too_close_to_tell": 1}, "mean_difference": 0.133, "mean_absolute_difference_as_percent_of_the_mean_size": 8.8, "mean_absolute_difference_in_changes_between_members_as_percent_of_their_mean_size": 5.6}, "B2GP-PLYP-D3(BJ) against ωB97M-V": {"on_each_member's_sign": {"agree": 3, "disagree": 0}, "on_each_pair's_order": {"agree": 2, "disagree": 0, "too_close_to_tell": 1}, "mean_difference": 0.0867, "mean_absolute_difference_as_percent_of_the_mean_size": 5.7, "mean_absolute_difference_in_changes_between_members_as_percent_of_their_mean_size": 3.3}, "CCSD(T) against ωB97M-V": {"on_each_member's_sign": {"agree": 3, "disagree": 0}, "on_each_pair's_order": {"agree": 2, "disagree": 0, "too_close_to_tell": 1}, "mean_difference": 0.113, "mean_absolute_difference_as_percent_of_the_mean_size": 7.5, "mean_absolute_difference_in_changes_between_members_as_percent_of_their_mean_size": 1.1}}}]}